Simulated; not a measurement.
{"fragment": "CHCHCCO", "formula": "C4H2O", "face": "Ir(100)", "about": "Part of a network of reactions for the thermal atomic layer deposition of Ir on itself. The slab was cut from the crystal at rev-vdW-DF2's lattice (a = 3.859 Å), and is 7.7 Å thick, with its lowest 60% of atoms held. In rev-vdW-DF2 its surface energy is 22% above that of the lowest face that was tried, (111). In rev-vdW-DF2's tests of this slab with Cl, CO and an adatom, a finer k-mesh than the energies' moved an energy of adsorption by up to 0.009 eV (0.5%), a wider cell (where the site was the same) by 0.02 eV (0.9%), and more held layers by 0.06 eV (3.3%), where the percentages are of those energies' mean size. This face is as it was cut. A real clean Ir(100) takes on a denser, nearly hexagonal top layer, which many adsorbates undo, and which wasn't calculated.", "method": "Plane-wave PAW DFT. rev-vdW-DF2 made the structures and vibrations, from starts that learned potentials proposed, and r²SCAN+rVV10, optB88-vdW and RPBE are single points on those structures. optB88-vdW is close kin to rev-vdW-DF2, so their agreement shows little, and RPBE has no dispersion, so it binds large fragments too weakly. A star marks what is adsorbed. Each fragment is alone in its cell on a clean face, where a film that grows is crowded and rough. Energies are electronic, with no zero-point energy unless they say so. The slab is Ir80, with its lowest 48 atoms held, in a cell of 1.19 nm² by 25 Å, with a dipole correction. Its k-mesh is 2×2 shifted for structures and 3×3 shifted for energies, which are extrapolated from a Gaussian smearing of 0.2 eV. Each energy had a search for lower electronic states. rev-vdW-DF2's also tested for a magnet, and the other methods have spin only where it found one. Free molecules and solids were relaxed in rev-vdW-DF2 too, in cells and meshes of their own, and each method has one cutoff for them and the slab. Atoms count as bonded within 1.22 times the sum of their covalent radii plus 0.1 Å, and hollows of different stacking aren't told apart. Wavenumbers are with the slab held still, so by the reduced mass the stretch of a bond to one of its atoms is too low, by up to about half where that atom is much the lighter.", "search": "The learned potential PET-MAD relaxed 112 starts, which were made by docking it at random sites. It then tried 96 changes to the lowest. Another learned potential relaxed 144 more starts. DFT relaxed 5 of the proposed structures.", "known_errors": ["Against 9 binding energies of H, O and small molecules on Ru, Rh and Ir, derived from measurements, the mean absolute error was 0.33 eV (29% of the mean size) in rev-vdW-DF2, 0.49 (43%) in r²SCAN+rVV10, 0.33 (29%) in optB88-vdW and 0.29 (25%) in RPBE. In rev-vdW-DF2, all of them were too strong. RPBE's error is mostly that of NH₃ and two alkanes, which it binds too weakly or not at all. In rev-vdW-DF2, 7 differences between them of over 0.2 eV (0.61 on average) were 25% off, and 100% had the right sign. So rev-vdW-DF2 missed our pass mark (0.2 eV and 25%, with differences under 50% off and 85% right in sign). Trends between faces are barely tested. No measured case had a halogen, a precursor or a large ligand, or was on Mo or a compound.", "A random 75 early fragments were searched again, about three times as hard and from another seed. In rev-vdW-DF2 that found a state over 0.1 eV lower (3% of a mean formation energy) in 6 of them, by at most 0.8 eV. The larger ones among them had had about 50 to 65 starts on PET-MAD, where later ones have 112."], "first_starts_that_became_something_else_on_PET-MAD": {"CCHCCO* + H*": 5, "cyclo[C(CO)CHCH]*": 2, "CHCCCO* + H*": 2, "CHCHC* + CO*": 1, "others": 2}, "formation_energy_eV": {"reaction": "4 CH4(g) + H2O(g) → CHCHCCO* + 8 H2(g)", "rev-vdW-DF2": 3.73, "r²SCAN+rVV10": 4.15, "optB88-vdW": 3.8, "RPBE": 5.29, "range": "1.56 eV, 37% of their mean size (0.42 eV without RPBE)", "signs": "agree"}, "in_rev-vdW-DF2": {"bonded": "C to 2 Ir (×2); C to 1 Ir (×2)", "bonds_to_the_slab_Å": {"C1–Ir(s)": [2.1, 2.12], "C3–Ir(s)": [2.34], "C5–Ir(s)": [2.02, 2.11], "C6–Ir(s)": [2.15]}, "own_bonds_Å": {"C1–H2": 1.1, "C1–C3": 1.47, "C3–H4": 1.1, "C3–C5": 1.44, "C5–C6": 1.5, "C6–O7": 1.21}, "bader_charge_e": -0.57, "bader_charges_e": {"C1": -0.24, "H2": 0.07, "C3": -0.04, "H4": 0.08, "C5": -0.24, "C6": 0.84, "O7": -1.04}, "work_function_eV": {"clean": 5.81, "with_it": 5.71}, "d_band_centre_of_the_bonded_atoms_when_clean_eV": -2.02, "largest_move_of_a_slab_atom_Å": 0.14, "wavenumbers_cm-1": "65 171 238 271 322 362 425 497 524 577 659 750 859 906 999 1154 1167 1321 1652 2987 3016", "poses_and_their_eV_above_it_on_the_structures_mesh": [["C to 2 Ir (×2); C to 1 Ir (×2)", 0.0], ["C to 2 Ir (×3); C to 1 Ir; O to 1 Ir", 0.17], ["C to 2 Ir (×2); C to 1 Ir (×2)", 0.23], ["C to 2 Ir (×2); C to 1 Ir (×2)", 0.28]], "structure_Å": "C1 0.00 0.00 1.62; H2 0.03 -0.75 2.43; C3 0.46 1.34 2.01; H4 1.14 1.41 2.87; C5 -0.11 2.55 1.47; C6 0.40 3.92 1.81; O7 0.58 4.41 2.90; Ir(s) -1.38 -0.43 0.11; Ir(s) 1.32 -0.50 0.04; Ir(s) 1.43 2.21 0.06; Ir(s) -1.51 2.30 0.03; Ir(s) 1.25 4.92 0.10"}, "run_times": ["a search for a fragment's poses with the learned potential PET-MAD (87 atoms): 653 s on 16 vCPUs (AMD EPYC).", "relaxations with a learned potential, and not DFT (87 atoms): 24 s on one shared H100.", "rev-vdW-DF2 relaxation of a slab, 6 runs (80 to 87 atoms): 58 to 575 s each on 16 vCPUs (AMD EPYC, Intel Xeon).", "rev-vdW-DF2 single point on a slab, with a search for lower electronic states, 3 runs (80 to 87 atoms): 29 to 641 s each on 16 vCPUs (AMD EPYC).", "r²SCAN+rVV10 single point on a slab, with a search for lower electronic states, 2 runs (80 to 87 atoms): 193 to 283 s each on 16 vCPUs (AMD EPYC, Intel Xeon).", "optB88-vdW single point on a slab, with a search for lower electronic states, 2 runs (80 to 87 atoms): 49 to 87 s each on 16 vCPUs (AMD EPYC).", "RPBE single point on a slab, with a search for lower electronic states, 2 runs (80 to 87 atoms): 56 to 88 s each on 16 vCPUs (AMD EPYC, Intel Xeon).", "rev-vdW-DF2 force constants of an adsorbate by finite differences in the DFT code, 2 runs (87 atoms): 508 to 1,538 s each on 16 vCPUs (AMD EPYC, Intel Xeon)."]}